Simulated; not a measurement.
{"formula": "C22H16O", "space_group": "P-1", "property": "refractive index and optical absorption", "method": {"name": "r²SCAN+rVV10 by independent particles, moved to HSE06's gap, without excitons, local fields, phonons or spin–orbit coupling", "program": "dft", "known_error": "In our tests on three crystals of molecules or rare-gas atoms the refractive index was 6 to 9% too high, partly because their relaxed cells are denser than the measured ones."}, "notes": ["Local fields, which are strong in a molecule or a molecular ion, would lower the index most along its bonds, and can halve the birefringence, though they hardly changed a carbonate's.", "The onsets rest on HSE06's gap, which is too narrow in such crystals, and leave out excitons, which lower a real edge and so take back much of that error, or reverse it. In our two tests, that gap lay 0.3 and 0.4 eV above the measured edge of absorption.", "Coordinates of k are in the reciprocal axes of the conventional cell.", "The remaining notes are on the crystal's structure and ground state.", "In a crystal of molecules, the gap in r²SCAN+rVV10 was typically 35 to 45% narrower than by G₀W₀ in our tests."], "structure": {"cell": {"a": 6.691, "b": 10.094, "c": 11.479, "alpha": 107.86, "beta": 93.66, "gamma": 100.19}, "sites": [["C", "2i", -0.0167, 0.2255, 0.0672], ["C", "2i", 0.0437, 0.1638, 0.8549], ["C", "2i", 0.0759, 0.1499, 0.9711], ["C", "2i", 0.0809, 0.7462, 0.164], ["C", "2i", 0.1402, 0.6812, 0.9498], ["C", "2i", 0.1728, 0.6674, 0.0681], ["C", "2i", 0.2083, 0.585, 0.8438], ["C", "2i", 0.2021, 0.2471, 0.4115], ["C", "2i", 0.2129, 0.3822, 0.4047], ["C", "2i", 0.2273, 0.2294, 0.5272], ["C", "2i", 0.2439, 0.5001, 0.5121], ["C", "2i", 0.2593, 0.3451, 0.6338], ["C", "2i", 0.2641, 0.4829, 0.6292], ["C", "2i", 0.2739, 0.6065, 0.7401], ["C", "2i", 0.2543, 0.6415, 0.4986], ["C", "2i", 0.3106, 0.5745, 0.0927], ["C", "2i", 0.3177, 0.7655, 0.6113], ["C", "2i", 0.3385, 0.7475, 0.7276], ["C", "2i", 0.3747, 0.9004, 0.5992], ["C", "2i", 0.4342, 0.8658, 0.8287], ["C", "2i", 0.4643, 0.0165, 0.7003], ["C", "2i", 0.4985, 0.9975, 0.8151], ["H", "2i", 0.0101, 0.2157, 0.158], ["H", "2i", 0.1154, 0.1044, 0.7793], ["H", "2i", 0.1085, 0.736, 0.2547], ["H", "2i", 0.1726, 0.08, 0.9869], ["H", "2i", 0.1795, 0.4758, 0.8443], ["H", "2i", 0.1792, 0.1556, 0.3283], ["H", "2i", 0.1982, 0.4015, 0.317], ["H", "2i", 0.2234, 0.124, 0.5336], ["H", "2i", 0.2817, 0.3282, 0.722], ["H", "2i", 0.2633, 0.4649, 0.0303], ["H", "2i", 0.3111, 0.5729, 0.1873], ["H", "2i", 0.3527, 0.9088, 0.5076], ["H", "2i", 0.4633, 0.8517, 0.9176], ["H", "2i", 0.4676, 0.6129, 0.0782], ["H", "2i", 0.4203, 0.9136, 0.107], ["H", "2i", 0.5141, 0.1207, 0.6907], ["O", "2i", 0.2245, 0.656, 0.3968]], "relaxed_in": "r²SCAN+rVV10", "starting_structure": "a measured one from the Crystallography Open Database"}, "values": {"refractive_index_at_long_wavelengths": 1.96, "electronic_permittivity": 3.85, "refractive_index_at_589_nm": 2.14, "refractive_index_at_589_nm_by_polarisation": {"nearly perpendicular to the bc plane": 1.69, "at 10° from b": 2.1, "at 9° from c": 2.54}, "birefringence_at_long_wavelengths": 0.558, "birefringence_at_589_nm": 0.85, "abbe_number": null, "onset_of_direct_absorption_at_1_per_μm_eV": 2.73, "onset_above_band_gap_eV": 0.0, "onset_of_direct_absorption_at_10_per_μm_eV": 2.76, "direct_absorption_at_589_nm_per_μm": 0, "efficiency_of_an_ideal_solar_cell_0.5_μm_thick_by_direct_absorption_percent": 7.5}, "ground_state": {"method": "r²SCAN+rVV10", "program": "dft", "energy_above_hull_meV_per_atom": 172, "magnetic_order": "none"}, "notes_on_the_results": {"notes": ["Every transition is moved up by 0.62 eV, which makes the least direct gap 2.73 eV, as in HSE06. That is also its band gap, to within 0.02 eV.", "The transition across r²SCAN+rVV10's least direct gap, at the zone-boundary point k = (0, 0.5, 0), is weak: its Kane energy 2|p|²/m is 0.97 eV, as a mean over polarisations. The first transition at that point whose mean Kane energy is 1 eV or more lies 1.89 eV higher. But absorption is strong just above that gap, so the transition across the least direct gap doesn't describe the edge.", "Some polarisation reaches 1 per μm at 2.73 eV, and at 3.55 eV all of them do, a spread of 0.82 eV. The first polarisation lies at 11° from c and the last at 53° from c, 53° apart. In between, the strongest absorption falls back to 0.00 per μm, at 3.28 eV.", "Up to 10 eV, the mean ε₂, smoothed by 0.1 eV, has peaks of 5.1 at 3.0 eV, 5.2 at 4.8 eV, 3.9 at 6.2 eV and 1.2 at 7.9 eV.", "The mean index rises by 0.2945 from 656 to 486 nm, for an Abbe number of 3.9, which doesn't count, since the crystal absorbs at or near those wavelengths.", "Sunlight (AM1.5G) offers 3.8 mA/cm² above the band gap of 2.72 eV, of which a film 500 nm thick on a mirror, with no reflection at its front, absorbs 3.4. With only the radiative loss of a perfect absorber with that gap, a film's efficiency would be 7.5%.", "The remaining notes are on the crystal's structure and ground state.", "Its volume ends 8% smaller than in the measured structure from which it began. The calculation leaves out thermal and zero-point expansion."]}, "run_times": {"this_property": ["HSE06 single point with band energies (78 atoms, 12 k-points, bands at 5 k-points): 68 s on 32 vCPUs (Intel Xeon).", "r²SCAN+rVV10 single point with independent-particle optics (78 atoms, 30 k-points, 290 bands, k·p interpolation between the k-points): 1.7 min on 16 vCPUs (Intel Xeon).", "r²SCAN+rVV10 single point with independent-particle optics (78 atoms, 30 k-points, 1 k-point for the optics, 99 empty bands): 61 s on 16 vCPUs (Intel Xeon).", "Together these used 80 vCPU-minutes."]}}